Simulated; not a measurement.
{"formula": "LaAg2Au2", "space_group": "I4/mmm", "property": "orbital make-up of the electronic states", "method": {"name": "r²SCAN, with Löwdin's projections of the states", "program": "our DFT code", "known_error": "In our tests on 61 crystals, our DFT code and VASP agreed within 0.05 eV on a centre and 1 point on a share nine times in ten, but another choice of orbitals often changes a share by 10 to 60% of itself, and typically moves a centre by 0.1 eV, or by 0.3 for an early metal's d and 0.7 for a metal's p."}, "notes": ["Our DFT code projects the states on free atoms' orbitals, made orthogonal by Löwdin's method, and our own script averages over energy, so counts and shares are approximate.", "A shell's centre is the mean energy of the middle 80% of its filled states, over all its element's atoms, and its marks are the means around their 10% and 90% points. Its count includes its share of the bonds, so a formally empty shell has one too.", "Energies are from the Fermi level, and states are counted down to −12 eV, or −17 for La 5d. A shell may have gaps between its marks, so its centre is a mean and needn't be a level. Weight in a distant band can pull a mark far out, and the centre too.", "Densities of states are of both spins, and are converged to about 5%, except beside narrow peaks and in dips. Those at the Fermi level are averaged over about 0.1 eV, so beside a steep edge they take in its tail.", "The d shell of La is wide enough to take in part of the neighbours' states, so its weight in the filled states and at the Fermi level can be too high.", "The f shell of La is empty in the free atom, so its count is mixed in from other states, and its weight in the filled states and at the Fermi level depends much on the projection.", "These states are calculated without spin–orbit coupling, which would split Au 5d."], "caution": "Some of these results are doubtful; see the notes after them.", "values": {"filled_shells": {"La 5d": {"electrons_per_atom": 2.2, "centre_eV": -2.75, "lower_mark_eV": -6.0, "upper_mark_eV": -0.2}, "La 4f": {"electrons_per_atom": 0.2, "centre_eV": -2.68, "lower_mark_eV": -5.5, "upper_mark_eV": -0.2}, "Ag 4d": {"electrons_per_atom": 9.9, "centre_eV": -4.6, "lower_mark_eV": -6.0, "upper_mark_eV": -3.3}, "Au 5d": {"electrons_per_atom": 9.6, "centre_eV": -4.82, "lower_mark_eV": -6.0, "upper_mark_eV": -3.3}}, "states_at_the_fermi_level_per_eV_per_atom": 0.39, "mean_states_per_eV_per_atom_in_ranges_from_the_fermi_level": {"−1.5 to 0 eV": 0.35, "−0.3 to 0 eV": 0.45, "0 to 0.3 eV": 0.39, "0 to 1.5 eV": 0.56}, "shares_at_the_fermi_level_percent": {"La 5d": 41, "Au 5d": 6, "La 4f": 5, "Ag 4d": 4, "the rest": 44}, "states_at_the_fermi_level_per_eV_per_atom_of_its_element": {"La 5d": 0.79, "La 4f": 0.094, "Ag 4d": 0.04, "Au 5d": 0.061}}, "structure": {"cell": {"a": 4.074, "c": 13.339}, "sites": [["La", "2a", 0, 0, 0], ["Ag", "4d", 0, 0.5, 0.25], ["Au", "4e", 0, 0, 0.3961]], "relaxed_in": "r²SCAN", "starting_structure": "a calculated one from the Alexandria database"}, "ground_state": {"method": "r²SCAN", "program": "our DFT code", "energy_above_hull_meV_per_atom": 47, "magnetic_order": "none"}, "notes_on_the_results": {"notes": ["Within 1.5 eV of the Fermi level the density of states, per eV and atom and averaged over about 0.1 eV, is highest (1.04) at the upper end of that range. Within 1.5 eV of the Fermi level it is lowest (0.25) at −0.95 eV.", "The rest of the states lies in shells that aren't named, such as most elements' outer s, or in no orbital, as between the atoms. At the Fermi level it is so large that the named shells are a poor description. Most metals' empty p shells aren't projected on, so their neighbours' counts and shares take in part of that weight."]}, "run_times": {"this_property": ["Our DFT code, r²SCAN single point with density of states (5 atoms, 9×9×9 k-mesh, 17×17×17 k-mesh for the density of states): 20 s on 16 vCPUs (Intel Xeon)."]}}